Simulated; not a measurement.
{"formula": "TaW3Mo8", "space_group": "Cmmm", "property": "plasma frequency and Fermi velocity", "method": {"name": "r²SCAN", "program": "The DFT code and BoltzTraP2 26.3.1", "known_error": "In our tests on 28 metals, its plasma frequencies missed the measured ones by 13% in the median and were mostly too high, most of all in the magnets Fe and FeSn, at 1.7 and 2.6 times the measured."}, "notes": ["The sums over the Fermi surface are at 300 K, without spin–orbit coupling. The plasma frequency is Drude's, unscreened. All electrons are taken to have one mean free path λ, which isn't calculated. Correlations that make electrons heavier are left out."], "caution": "Some of these results are doubtful; see the notes after them.", "structure": {"cell": {"a": 4.475, "b": 9.506, "c": 8.959}, "sites": [["Ta", "2a", 0, 0, 0], ["W", "2d", 0, 0, 0.5], ["W", "4j", 0, 0.3333, 0.5], ["Mo", "4i", 0, 0.3309, 0], ["Mo", "4l", 0, 0.5, 0.2499], ["Mo", "8n", 0, 0.1674, 0.2525]], "relaxed_in": "r²SCAN", "starting_structure": "a calculated one from the Alexandria database"}, "values": {"plasma_frequency_eV": 7.07, "rms_fermi_velocity_1e5_m_per_s": 8.11, "resistivity_times_mean_free_path_1e-16_ohm_m2": 8.35, "lowest_plasma_frequency_eV": 6.94, "highest_plasma_frequency_eV": 7.24, "resistivity_times_mean_free_path_along_best_axis_1e-16_ohm_m2": 7.68, "resistivity_times_mean_free_path_along_worst_axis_1e-16_ohm_m2": 8.79}, "ground_state": {"method": "r²SCAN", "program": "dft", "energy_above_hull_meV_per_atom": 11, "magnetic_order": "none"}, "notes_on_the_results": {"notes": ["The plasma frequency is 7.24 eV along b, 7.01 along c and 6.94 along a, with a root mean square of 7.07. On their own k-mesh, these sums have 0.46 states per eV and atom at the Fermi level.", "The resistivity times λ is 7.68 × 10⁻¹⁶ Ω m² along b, 8.69 along c and 8.79 along a, with a harmonic mean of 8.35.", "A check of the slopes at some points suggests that the interpolation makes the plasma frequency about 3% too low.", "The remaining notes are on the crystal's structure and ground state.", "Another structure of this formula, one built by analogy with a form of TaNb₃Mo₈, in space group Immm, lies 9 meV per atom below the crystal."]}, "run_times": {"this_property": ["r²SCAN single point with band energies, 24 runs (12 atoms, 240 k-points): from 13 s (bands at 200 k-points) to 50 s (bands at 320 k-points) on 16 vCPUs, summing to 13 min.", "BoltzTraP2, band interpolation and Boltzmann transport, 4 runs (12 atoms): from 12 s (9 bands, 88 irreducible k-points) to 27 s (11 bands, 1,328 irreducible k-points) on 4 vCPUs (AMD EPYC), summing to 77 s.", "BoltzTraP2, band interpolation and Boltzmann transport, 2 runs (12 atoms, 11 bands): 44 s (3,645 irreducible k-points) and 6.2 min (9,864 irreducible k-points) on 32 vCPUs (AMD EPYC).", "Together these used 7.1 vCPU-hours."]}}